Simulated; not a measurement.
{"formula": "SrAlSi5O2N7", "space_group": "P1", "property": "effective masses", "method": {"name": "r²SCAN without spin–orbit coupling or phonons, as the bare bands' conductivity masses, averaged over each edge's carriers at 300 K", "program": "The DFT code and BoltzTraP2 26.3.1", "known_error": "In our tests against HSE06 with spin–orbit coupling, r²SCAN's mean masses were 8% off for the electrons of 12 semiconductors and 13% off for the holes of nine, which were mostly too light."}, "notes": ["A carrier's mass is the harmonic mean over directions.", "The distance to the next band is the least at one k-point, among the states within 0.1 eV of the edge.", "Coordinates of k are in the reciprocal axes of the conventional cell.", "The remaining notes are on the crystal's structure and ground state.", "The gap in r²SCAN is typically 20 to 30% too narrow, by our tests."], "structure": {"cell": {"a": 4.897, "b": 6.782, "c": 6.814, "alpha": 74.94, "beta": 69.41, "gamma": 68.91}, "sites": [["Sr", "1a", 0, 0, 0], ["Al", "1a", 0.5637, 0.4952, 0.1316], ["Si", "1a", 0.065, 0.2982, 0.3182], ["Si", "1a", 0.2277, 0.8231, 0.4648], ["Si", "1a", 0.2449, 0.4329, 0.8385], ["Si", "1a", 0.5581, 0.1079, 0.518], ["Si", "1a", 0.7322, 0.624, 0.6439], ["O", "1a", 0.3531, 0.7394, 0.2334], ["O", "1a", 0.8157, 0.4651, 0.4758], ["N", "1a", 0.0548, 0.651, 0.6694], ["N", "1a", 0.3768, 0.193, 0.754], ["N", "1a", 0.4328, 0.2638, 0.3018], ["N", "1a", 0.5072, 0.5268, 0.8728], ["N", "1a", 0.5132, 0.8595, 0.5328], ["N", "1a", 0.958, 0.0652, 0.4276], ["N", "1a", 0.9814, 0.4039, 0.0828]], "relaxed_in": "r²SCAN", "starting_structure": "a calculated one from the Materials Project"}, "values": {"electron_mass_mₑ": 0.48, "electron_masses_by_direction_mₑ": {"at 10° from [011]": 0.44, "at 15° from [1−11]": 0.46, "at 22° from the normal to the bc plane": 0.54}, "electron_density_of_states_mass_mₑ": 0.47, "effective_density_of_conduction_states_at_300_K_per_cm3": 8.1e+18, "conduction_bottom_at": "Γ", "distance_to_the_next_conduction_band_eV": 1.17, "hole_mass_mₑ": 2.1, "hole_masses_by_direction_mₑ": {"at 14° from [01−1]": 1.5, "at 11° from [1−1−1]": 1.7, "at 14° from a": 5.5}, "hole_density_of_states_mass_mₑ": 2.3, "effective_density_of_valence_states_at_300_K_per_cm3": 8.9e+19, "valence_top_at": "zone-boundary point k = (0, 0.5, 0.5)", "distance_to_the_next_valence_band_eV": 0.47}, "ground_state": {"method": "r²SCAN", "program": "dft", "energy_above_hull_meV_per_atom": 21, "magnetic_order": "none"}, "run_times": {"this_property": ["r²SCAN single point with band energies, 5 runs (16 atoms, 60 k-points): from 15 s (bands at 297 k-points) to 18 s (bands at 320 k-points) on 16 vCPUs (AMD EPYC), summing to 81 s.", "BoltzTraP2, band interpolation and Boltzmann transport (16 atoms, 3 bands, 664 irreducible k-points): 8 s on 4 vCPUs (Intel Xeon).", "Together these used 22 vCPU-minutes."]}}